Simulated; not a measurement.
{"formula": "Rb2AgSnBr5", "space_group": "Cmc2_1", "property": "Bader charges", "method": {"name": "r²SCAN+rVV10, with Bader's analysis of the density", "program": "our DFT code", "known_error": "In our tests on over 100 crystals, our DFT code's and VASP's mean charges of an element differed by 0.01 e in the median, and by about 0.3 e at most, in perchlorates, where our DFT code's match a calculation with all the electrons."}, "notes": ["Sites are numbered by element in the order of the structure's list, and are given only where an element's atoms differ by 0.05 e or more.", "A Bader charge is not an oxidation state: in a salt it's usually smaller, and in an alloy it also counts how the atoms share the space.", "Our own script averages the atoms' charges, and gives any maximum of the density on a bond between two like atoms of a non-metal or metalloid to those atoms.", "The values leave out spin–orbit coupling.", "The remaining notes are on the crystal's structure and ground state.", "r²SCAN+rVV10 puts Cu's and Ag's filled d levels too high, so such a compound's gap is typically 1 to 2 eV too narrow, and can close."], "caution": "The crystal's structure or ground state is in some doubt; see the notes after the results.", "structure": {"cell": {"a": 4.485, "b": 19.133, "c": 13.789}, "sites": [["Rb", "4a", 0, 0.1111, 0], ["Rb", "4a", 0, 0.1288, 0.383], ["Ag", "4a", 0, 0.4871, 0.2286], ["Sn", "4a", 0, 0.2053, 0.6833], ["Br", "4a", 0, 0.0516, 0.6391], ["Br", "4a", 0, 0.2882, 0.0391], ["Br", "4a", 0, 0.3059, 0.3294], ["Br", "4a", 0, 0.36, 0.689], ["Br", "4a", 0, 0.4969, 0.9166]], "relaxed_in": "r²SCAN+rVV10", "starting_structure": "a calculated one from the Alexandria database"}, "values": {"mean_charges_e": {"Rb": 0.84, "Ag": 0.46, "Sn": 1.19, "Br": -0.67}, "charges_of_unlike_sites_e": {"Br1": -0.57, "Br2": -0.68, "Br3": -0.69, "Br4": -0.71, "Br5": -0.69}, "mean_basin_volumes_Å3": {"Rb": 27.6, "Ag": 24.0, "Sn": 24.1, "Br": 38.5}}, "ground_state": {"method": "r²SCAN+rVV10", "program": "our DFT code", "energy_above_hull_meV_per_atom": 25, "magnetic_order": "none"}, "notes_on_the_results": {"notes": ["The remaining notes are on the crystal's structure and ground state.", "The crystal's relaxation moved far from the starting structure."]}, "run_times": {"this_property": ["Our DFT code, r²SCAN+rVV10 single point with Bader charges (18 atoms, 80 k-points): 13 s on 16 vCPUs (AMD EPYC)."]}}